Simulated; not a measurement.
{"formula": "Sr3MoO6", "space_group": "C2/m", "property": "elastic stiffness", "method": {"name": "r²SCAN, from the stresses under strains of about 1% with the atoms relaxed, at 0 K", "program": "dft", "known_error": "In our tests of r²SCAN on semiconductors and insulators without moments, the bulk modulus was typically 6% from the measured one (167 crystals), and the shear modulus 4%, mostly too high (57)."}, "notes": ["The constants are the independent ones, in Voigt's notation, with x along a and y in the plane of a and b.", "The first three moduli are a polycrystal's, as Hill's means of Reuss's and Voigt's bounds, and they give the sound speeds and the Debye temperature. The hydrostatic bulk modulus is a single crystal's, in the limit of zero pressure. The minimum conductivity is Cahill's estimate of what vibrations alone would carry in the same solid fully disordered, at high temperature, and isn't the crystal's.", "An elastically stable crystal can still have unstable vibrations.", "The remaining notes are on the crystal's structure and ground state.", "The gap in r²SCAN is typically 20 to 30% too narrow, by our tests."], "caution": "Some of these results are doubtful; see the notes after them.", "structure": {"cell": {"a": 10.072, "b": 5.887, "c": 5.981, "beta": 123.44}, "sites": [["Sr", "2a", 0, 0, 0], ["Sr", "4i", 0.2442, 0, 0.7227], ["Mo", "2d", 0, 0.5, 0.5], ["O", "4i", 0.2882, 0, 0.1796], ["O", "8j", 0.064, 0.271, 0.3481]], "relaxed_in": "r²SCAN", "starting_structure": "a calculated one from the Alexandria database"}, "values": {"bulk_modulus_GPa": 113, "shear_modulus_GPa": 34.2, "young_modulus_GPa": 93.3, "poisson_ratio": 0.36, "elastically_stable": true, "elastic_constants_GPa": {"C11": 203, "C12": 48.5, "C13": 82.3, "C22": 177, "C23": 98.9, "C33": 190, "C44": 60.3, "C55": 56.3, "C66": 9.4, "C15": 5.5, "C25": -10.5, "C35": -25.7, "C46": -13.5}, "density_g_per_cm3": 5.1, "hydrostatic_bulk_modulus_GPa": 111, "bulk_modulus_bounds_GPa": [111, 114], "shear_modulus_bounds_GPa": [20.6, 47.9], "universal_anisotropy_index": 6.7, "bulk_over_shear_modulus": 3.3, "young_moduli_along_x_y_z_GPa": [162, 125, 110], "linear_compressibilities_along_x_y_z_per_TPa": [3.12, 3.65, 2.2], "longitudinal_sound_speed_km_per_s": 5.57, "transverse_sound_speed_km_per_s": 2.59, "mean_sound_speed_km_per_s": 2.92, "debye_temperature_K": 354, "minimum_lattice_thermal_conductivity_W_per_m_K": 0.99}, "ground_state": {"method": "r²SCAN", "program": "dft", "energy_above_hull_meV_per_atom": 32, "magnetic_order": "none"}, "notes_on_the_results": {"notes": ["The crystal is so anisotropic that its polycrystal's shear modulus, and what follows from that, is only a rough guide.", "The remaining notes are on the crystal's structure and ground state.", "The crystal lies 32 meV per atom above another structure of this formula, one built by analogy with a form of Sr₃WO₆, in space group P1."]}, "run_times": {"this_property": ["r²SCAN relaxation in a fixed cell for the elastic constants, 9 runs (10 atoms, 5×5×5 k-mesh): from 5 s (1 step) to 15 s (5 steps) on 16 vCPUs (AMD EPYC), summing to 90 s."]}}